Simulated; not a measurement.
{"formula": "CuMg4O5", "space_group": "I4/mmm", "property": "surface energy and work function", "of": {"face": "(1 0 1)", "termination": "half a plane of Cu, with O at 0.29 Å beneath it as cut"}, "method": {"name": "r²SCAN on a slab", "program": "dft", "known_error": "In our r²SCAN tests on four faces of Fe and Ni, work functions were 0.25 to 1.0 eV too low, and Fe's mean surface energy matched measurement; other magnets' are untested."}, "notes": ["The slab was started in the crystal's magnetic order, and no other was tried at the face.", "The surface stress is rough: in our test on one face of a metal, it went from 0.8 to 1.9 N/m with the mesh and the thickness.", "The moments are sizes, for each element's outermost atoms, however deep those lie. Each is within a sphere whose radius is about 0.4 of its atom's shortest bond, so a change in that bond at the face changes the value by that alone.", "The cut leaves half of one plane on each side, and a face that ends in a whole plane can have very different values.", "The slab is bare and stoichiometric. A learned potential (PET-OMat) chose its cut and starting positions, from which r²SCAN relaxed it, with its middle held. A reconstruction may have been missed, and no other thickness was tried.", "The remaining notes are on the crystal's structure and ground state.", "Without a U, r²SCAN can turn an insulating oxide or halide with moments into a metal.", "r²SCAN can give a metal moments that are too large, or that the real one lacks, and can choose the wrong order."], "caution": "Some of these results are doubtful; see the notes after them.", "structure": {"cell": {"a": 2.984, "c": 20.876}, "sites": [["Cu", "2a", 0, 0, 0], ["Mg", "4e", 0, 0, 0.1999], ["Mg", "4e", 0, 0, 0.4019], ["O", "2b", 0, 0, 0.5], ["O", "4e", 0, 0, 0.0997], ["O", "4e", 0, 0, 0.3004]], "relaxed_in": "r²SCAN", "starting_structure": "a calculated one from the Materials Project", "slab": {"atoms": 80, "thickness_A": 11.8, "surface_cell": {"a": 2.98, "b": 21.09, "gamma": 90.0}}}, "values": {"surface_energy_J_per_m2": 2.33, "work_function_eV": 4.98, "tensile_surface_stress_averaged_over_directions_N_per_m": 0.1, "outer_atoms_move_out_from_slab_middle_A": {"Cu": -0.09}, "moment_within_spheres_of_topmost_atoms_μB": {"Cu": 0.08}, "their_moment_within_spheres_in_the_crystal_μB": {"Cu": 0.65}}, "ground_state": {"method": "r²SCAN", "program": "dft", "energy_above_hull_meV_per_atom": 38, "magnetic_order": "ferromagnetic", "kind_of_order_is_decided_in_this_method": false}, "notes_on_the_results": {"notes": ["Relaxing moves O atoms by up to 1.4 Å, so the values are of a face that has rearranged, and may no longer end as it was cut.", "The cut breaks 25.4 Mg–O (2.11 Å) and 9.5 Cu–O (2.08 to 2.11 Å) bonds per nm², for the two new faces together.", "Another cut of this face gives 2.32 J/m², as the mean of its two sides.", "The remaining notes are on the crystal's structure and ground state.", "Learned potentials relaxed some other structures of this formula and put them higher, and DFT didn't calculate them, so one may still be lower.", "The magnetic order is undecided, since the lowest states are too close to rank with confidence.", "The Cu ions lie on a symmetry axis and, by a rough count from the net moment, may have their d level partly filled, and no run started from a Jahn–Teller distortion that alternates from ion to ion. So r²SCAN could have missed a gap that needs such a distortion, or an order of the orbitals or charges."]}, "run_times": {"this_property": ["The learned potential PET-OMat, first guess at the structure, which DFT may not use (10 atoms): 12 s on 4 vCPUs (AMD EPYC).", "The learned potential PET-OMat, screening and relaxations of candidate slabs, 3 runs (at most 96 atoms): from 41 s (1 face) to 2.9 min (14 faces) on 16 vCPUs (AMD EPYC), summing to 4.8 min.", "r²SCAN relaxation in a fixed cell, 2 runs (10 atoms, 169 k-points, spin-polarised, cell with vacuum, 4 steps): 19 to 44 s each on 4 vCPUs (Intel Xeon).", "r²SCAN single point, 2 runs (10 atoms, 361 k-points, spin-polarised, cell with vacuum): 22 to 39 s each on 4 vCPUs (AMD EPYC).", "r²SCAN single point, 5 runs (spin-polarised): from 58 s (10 atoms, 2,508 k-points) to 3.8 min (80 atoms, 57 k-points, cell with vacuum) on 16 vCPUs (AMD EPYC), summing to 11 min.", "r²SCAN single point, 2 runs (10 atoms, spin-polarised): 3.0 min (2,527 k-points) and 3.7 min (2,418 k-points) on 4 vCPUs.", "r²SCAN relaxation in a fixed cell, 4 runs (spin-polarised, cell with vacuum): from 12 s (10 atoms, 169 k-points, 4 steps) to 2.9 min (80 atoms, 26 k-points, 7 steps) on 16 vCPUs (AMD EPYC), summing to 7.0 min.", "Together these used 6.8 vCPU-hours.", "These runs were for 5 cuts of its faces together."]}}